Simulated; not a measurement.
{"formula": "BaNbV2O8", "space_group": "P-3m1", "property": "a calculation that gave no result", "of": {"calculation": "magnetocrystalline anisotropy", "settings": {"functional": "r2SCAN", "self-consistent": false}}, "method": {"name": "magnetocrystalline anisotropy, for the crystal as relaxed in r²SCAN+U (U = 1 eV on V)", "program": "dft"}, "notes": ["The remaining notes are on the crystal's structure and ground state.", "r²SCAN+U can choose the wrong magnetic order, or give one to a crystal that really has none."], "caution": "The crystal's structure or ground state is in some doubt; see the notes after the results.", "structure": {"cell": {"a": 5.579, "c": 7.213}, "sites": [["Ba", "1a", 0, 0, 0], ["Nb", "1b", 0, 0, 0.5], ["V", "2d", "1/3", "2/3", 0.2515], ["O", "2d", "1/3", "2/3", 0.0228], ["O", "6i", 0.1621, 0.8379, 0.3308]], "relaxed_in": "r²SCAN+U (U = 1 eV on V)", "starting_structure": "a calculated one from the Alexandria database"}, "ground_state": {"method": "r²SCAN+U", "program": "dft", "energy_above_hull_meV_per_atom": 64, "magnetic_order": "ferromagnetic", "kind_of_order_is_decided_in_this_method": false}, "notes_on_the_results": {"notes": ["The anisotropy is not settled, since the spins' response to spin–orbit coupling could not be solved.", "The remaining notes are on the crystal's structure and ground state.", "The magnetic order is undecided, since the lowest states are too close to rank with confidence.", "The Nb and V ions lie on a symmetry axis and, by a rough count from the net moment, may have their d level partly filled, and no run started from a Jahn–Teller distortion that alternates from ion to ion. So r²SCAN+U could have missed a gap that needs such a distortion, or an order of the orbitals or charges.", "The ground state's Fermi level lies about 0.6 eV above a gap of about 2.5 eV, with 1 electron between them for every 12 atoms.", "The crystal comes out as a metal with its U, which suits insulators: a U favours moments, and an order of charges or orbitals that would open a gap can be missed."]}, "run_times": {"this_calculation": ["r²SCAN single point with force-theorem magnetic anisotropy, stopped by an error (12 atoms, 240 k-points, spin-polarised): 13 s on 16 vCPUs (AMD EPYC)."]}}